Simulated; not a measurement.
{"formula": "GaAlAs2", "space_group": "I-42d", "property": "point defect", "of": {"defect": "Ga on Al's site"}, "method": {"name": "r²SCAN supercell at one k-point, searched from several starting structures in PBEsol, corrected for its size, and set against HSE06's band edges", "program": "VASP 6.6.1, with our DFT code for the band edges and the permittivity, and pydefect 0.10.1 for the correction"}, "notes": ["An electron that might trap itself beside it wasn't sought. Only the nearest neighbours are listed, so longer bonds may be left out.", "The remaining notes are on the crystal's structure and ground state.", "The gap in r²SCAN is typically 20 to 30% too narrow, by our tests."], "caution": "Some of these results are doubtful; see the notes after them.", "structure": {"cell": {"a": 5.672, "c": 11.349}, "sites": [["Ga", "4a", 0, 0, 0], ["Al", "4b", 0, 0, 0.5], ["As", "8d", 0.2501, 0.25, 0.125]], "relaxed_in": "r²SCAN", "starting_structure": "a calculated one from the Alexandria database"}, "values": {"host_band_gap_eV": 2.08, "stable_charges": [0], "transition_levels": [], "formation_energy_with_fermi_level_at_valence_band_top_eV": {"0": -0.01}, "formation_energy_with_fermi_level_in_mid_gap_eV": -0.01, "growth_for_these_energies": {"favours_the_defect": "most", "chemical_potentials_from_elements_at_0_K_eV": {"Ga": 0.0, "Al": -0.34}, "in_equilibrium_with": ["solid AlAs from the Materials Project", "solid GaAs from the Materials Project"]}}, "ground_state": {"method": "r²SCAN", "program": "our DFT code", "energy_above_hull_meV_per_atom": 4, "magnetic_order": "none"}, "notes_on_the_results": {"notes": ["Charges from +2 to −2 were calculated, in a supercell of 48 atoms whose images lie 10.6 Å apart. There, at one mean-value k-point, away from Γ, VASP relaxed 16 defect structures with PBEsol, and then, with r²SCAN, the best at each charge that the defect held. A relaxation stops, often at its first step in the second functional, once it is predicted to gain under 4 meV more in the first or 8 meV in the second, and that gain is counted. One that runs out of steps may have up to 50 meV left. The size correction (after Kumagai and Oba) uses a static permittivity of 11.7.", "Aligned by the mean electrostatic potential, HSE06's valence-band top lies 0.20 eV below r²SCAN's, and its conduction-band bottom 0.09 eV above r²SCAN's, whose gap is 1.79 eV with the supercell's settings. Unless it is said below, a deep level stays put while those edges move, so its depth changes by that edge's shift.", "The defect is neutral at every Fermi level, with no level in the gap.", "At a charge of 0, it has 4 As at 2.46 Å, where Al had 4 As at 2.46 Å.", "These energies put the crystal 4 meV per atom above its competing phases of other formulas, which is within the functional's error, so it is taken as level with them, which narrows the chemical potentials' range or fixes them.", "With the Fermi level at the valence-band top, the formation energy is 1.74 eV at a charge of +2. By these runs that charge is never stable, and in a larger cell the defect may not keep it.", "When neutral it costs about nothing, so it mixes freely with the host.", "Another form of this crystal is 1 meV per atom lower, so this one may be unstable to a distortion that this supercell can't hold."], "on_the_method": {"known_error": "This sort of defect wasn't checked systematically, but donors' levels deeper than 0.1 eV were 0.4 eV from measured ones on average, and anion vacancies' 0.6 eV; formation energies were 0.5 eV off for Schottky and Frenkel pairs, nearly all in halides, and a like calculation of neutral oxygen vacancies was 0.8 eV off."}}, "run_times": {"this_property": ["Our DFT code, r²SCAN single point (8 atoms, 75 k-points): 6 s on 4 vCPUs (AMD EPYC).", "Our DFT code, HSE06 single point with band energies (8 atoms, 75 k-points, bands at 3 k-points): 44 s on 16 vCPUs (AMD EPYC).", "Our DFT code, r²SCAN single point with band energies (8 atoms, 5×5×5 k-mesh, bands at 4 k-points): 7 s on 4 vCPUs (AMD EPYC).", "Our DFT code, r²SCAN DFPT Γ-point phonons, permittivity and Born charges with their ground state (8 atoms, 75 k-points, 7×7×7 k-mesh for the density and further k-points of its own for the field's response): 45 s on 16 vCPUs (AMD EPYC).", "pydefect, finite-size charge corrections, 14 runs: 2 to 3 s each on 4 vCPUs (AMD EPYC), summing to 29 s.", "Its runs, timed or not, include those on the perfect crystal, and any on an element, but not those behind its hull of competing phases."]}}